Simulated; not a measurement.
{"material": "amorphous Al₀.₉Mg₀.₁O₁.₄₅ on 4H-SiC", "family": "amorphous insulators on GaN and silicon carbide", "design": {"channel": "4H-SiC", "host": "Al", "guest": "Mg", "share": 0.1, "nitrogen": 0}, "what": "one periodic stack of amorphous Al₀.₉Mg₀.₁O₁.₄₅ and 4H-SiC(0001), with two interfaces", "formula": "Al44Mg5C120H24O83Si120", "method": "Quenched from the melt with the learned potential PET-MAD, and partly relaxed in r²SCAN with the channel's inner planes held. The barriers use this stack's line-up, HSE06 edges for the channel, and dielectric-dependent PBE0 edges for the vibrating glass. The channel is two mirrored halves, whose backs are capped with hydrogen and face each other across a gap.", "check_against_measurements": {"summary": "Barriers for holes were compared with 18 photoemission values from three groups, mostly of simple oxides on GaN. A change of insulator within one group's values was 0.63 eV off, against 1.03 eV for predicting no change, but among the metal oxides alone it was hardly better than predicting no change. Barriers for electrons failed the same check (1.6 eV off, no better than no change), and oxynitrides, the interface's own dipole and the other properties are unchecked.", "properties": {"barrier for holes": {"bar": "missed, with an error in a change of 0.63 eV, where 0.5 was allowed and predicting no change gives 1.03", "least_change_taken_as_resolved": "0.65 eV"}}, "failed": {"barrier for electrons": "an error in a change of 1.63 eV, against a bar of 0.50 and 1.60 for predicting no change"}}, "known_limit": "Against 12 measured cases on GaN and SiC, ten of this method's conduction edges were within about 0.8 eV, as often high as low. MgO's was about 3 eV too low, and that of an oxide of Al and Ti 1.5 eV too high. So a change in the barrier for electrons between insulators was no better than predicting none.", "caveats": ["By our own rule, a cell is partly crystallised if its cations' strongest Bragg peak is over half a perfect crystal's. Glassy ones have 0.15 to 0.4 of it, and some lie between.", "The hybrid's gaps of these glasses can miss those of real films by about 2 eV either way. Silica's is 9.9 eV against a measured 8.9 (Afanas'ev and Stesmans, 2000), and MgO's barriers on GaN are 2.3 eV for holes and 0.1 for electrons, against a measured 1.2 and 2.8 (Supardan and colleagues, 2019)."], "against_photoemission": "This very pair wasn't compared. In the check's Al₂O₃ on 4H-SiC, the insulator's conduction edge over the channel's valence edge is 0.82 eV below one group's measured value, and the barrier for holes is 0.71 eV above one group's measured value. This design may miss by another amount.", "quench_ps": 13.8, "partly_crystallised": false, "strongest_bragg_peak_of_the_cations": 0.257, "barriers_ev": {"electrons": 1.538, "holes": 2.409}, "r2scan_gap_at_one_k_point_ev": 2.752, "largest_force_left_ev_angstrom": 0.069, "structure_from_learned_potential": {"lattice_angstrom": [[9.228, 5.328, 0.0], [-9.228, 5.328, 0.0], [0.0, 0.0, 44.822]], "sites_fractional": [["Si", 0.0007, 0.5078, 0.6125], ["Si", 0.1717, 0.8391, 0.6113], ["Si", 0.0022, 0.0061, 0.6113], ["Si", 0.1676, 0.3316, 0.6114], ["Si", 0.3255, 0.6604, 0.6127], ["Si", 0.331, 0.1656, 0.6118], ["Si", 0.4993, 0.4998, 0.609], ["Si", 0.6729, 0.8326, 0.6119], ["Si", 0.5012, 0.0068, 0.6116], ["Si", 0.6708, 0.337, 0.6109], ["Si", 0.8313, 0.6647, 0.6114], ["Si", 0.8287, 0.1663, 0.6113], ["C", 0.1672, 0.6697, 0.5975], ["C", 0.3348, 0.0026, 0.5967], ["C", 0.1675, 0.1678, 0.5966], ["C", 0.3316, 0.4998, 0.597], ["C", 0.4999, 0.8325, 0.601], ["C", 0.5003, 0.3325, 0.598], ["C", 0.6672, 0.6668, 0.5966], ["C", 0.8333, 0.0017, 0.5973], ["C", 0.667, 0.1691, 0.5966], ["C", 0.835, 0.5025, 0.5968], ["C", 0.0002, 0.8352, 0.5991], ["C", 0.9996, 0.3359, 0.5997], ["Si", 0.1668, 0.6671, 0.5553], ["Si", 0.3335, 0.0005, 0.555], ["Si", 0.1668, 0.1668, 0.5549], ["Si", 0.3327, 0.5, 0.5549], ["Si", 0.4997, 0.8329, 0.5563], ["Si", 0.4998, 0.3326, 0.5553], ["Si", 0.667, 0.667, 0.5547], ["Si", 0.8332, 0.0003, 0.5551], ["Si", 0.6667, 0.1671, 0.5549], ["Si", 0.8338, 0.5004, 0.555], ["Si", 0.0, 0.8336, 0.5558], ["Si", 0.9997, 0.3339, 0.556], ["C", 0.1667, 0.5, 0.5413], ["C", 0.3333, 0.8333, 0.5413], ["C", 0.1667, 1.0, 0.5413], ["C", 0.3333, 0.3333, 0.5413], ["C", 0.5, 0.6667, 0.5413], ["C", 0.5, 0.1667, 0.5413], ["C", 0.6667, 0.5, 0.5413], ["C", 0.8333, 0.8333, 0.5413], ["C", 0.6667, 1.0, 0.5413], ["C", 0.8333, 0.3333, 0.5413], ["C", 0.0, 0.6667, 0.5413], ["C", 0.0, 0.1667, 0.5413], ["Si", 0.1667, 0.5, 0.4991], ["Si", 0.3333, 0.8333, 0.4991], ["Si", 0.1667, 1.0, 0.4991], ["Si", 0.3333, 0.3333, 0.4991], ["Si", 0.5, 0.6667, 0.4991], ["Si", 0.5, 0.1667, 0.4991], ["Si", 0.6667, 0.5, 0.4991], ["Si", 0.8333, 0.8333, 0.4991], ["Si", 0.6667, 1.0, 0.4991], ["Si", 0.8333, 0.3333, 0.4991], ["Si", 0.0, 0.6667, 0.4991], ["Si", 0.0, 0.1667, 0.4991], ["C", 0.1667, 0.6667, 0.485], ["C", 0.3333, 0.0, 0.485], ["C", 0.1667, 0.1667, 0.485], ["C", 0.3333, 0.5, 0.485], ["C", 0.5, 0.8333, 0.485], ["C", 0.5, 0.3333, 0.485], ["C", 0.6667, 0.6667, 0.485], ["C", 0.8333, 0.0, 0.485], ["C", 0.6667, 0.1667, 0.485], ["C", 0.8333, 0.5, 0.485], ["C", 0.0, 0.8333, 0.485], ["C", 0.0, 0.3333, 0.485], ["Si", 0.1667, 0.6667, 0.4429], ["Si", 0.3333, 0.0, 0.4429], ["Si", 0.1667, 0.1667, 0.4429], ["Si", 0.3333, 0.5, 0.4429], ["Si", 0.5, 0.8333, 0.4429], ["Si", 0.5, 0.3333, 0.4429], ["Si", 0.6667, 0.6667, 0.4429], ["Si", 0.8333, 0.0, 0.4429], ["Si", 0.6667, 0.1667, 0.4429], ["Si", 0.8333, 0.5, 0.4429], ["Si", 0.0, 0.8333, 0.4429], ["Si", 0.0, 0.3333, 0.4429], ["C", 1.0, 0.5, 0.429], ["C", 0.1667, 0.8333, 0.429], ["C", 0.0, 0.0, 0.429], ["C", 0.1667, 0.3333, 0.429], ["C", 0.3333, 0.6667, 0.429], ["C", 0.3333, 0.1667, 0.429], ["C", 0.5, 0.5, 0.429], ["C", 0.6667, 0.8333, 0.429], ["C", 0.5, 1.0, 0.429], ["C", 0.6667, 0.3333, 0.429], ["C", 0.8333, 0.6667, 0.429], ["C", 0.8333, 0.1667, 0.429], ["Si", 1.0, 0.5, 0.3867], ["Si", 0.1667, 0.8333, 0.3867], ["Si", 0.0, 0.0, 0.3867], ["Si", 0.1667, 0.3333, 0.3867], ["Si", 0.3333, 0.6667, 0.3867], ["Si", 0.3333, 0.1667, 0.3867], ["Si", 0.5, 0.5, 0.3867], ["Si", 0.6667, 0.8333, 0.3867], ["Si", 0.5, 1.0, 0.3867], ["Si", 0.6667, 0.3333, 0.3867], ["Si", 0.8333, 0.6667, 0.3867], ["Si", 0.8333, 0.1667, 0.3867], ["C", 0.1667, 0.6667, 0.3726], ["C", 0.3333, 0.0, 0.3726], ["C", 0.1667, 0.1667, 0.3726], ["C", 0.3333, 0.5, 0.3726], ["C", 0.5, 0.8333, 0.3726], ["C", 0.5, 0.3333, 0.3726], ["C", 0.6667, 0.6667, 0.3726], ["C", 0.8333, 0.0, 0.3726], ["C", 0.6667, 0.1667, 0.3726], ["C", 0.8333, 0.5, 0.3726], ["C", 0.0, 0.8333, 0.3726], ["C", 0.0, 0.3333, 0.3726], ["H", 0.1667, 0.6667, 0.3488], ["H", 0.3333, 0.0, 0.3488], ["H", 0.1667, 0.1667, 0.3488], ["H", 0.3333, 0.5, 0.3488], ["H", 0.5, 0.8333, 0.3488], ["H", 0.5, 0.3333, 0.3488], ["H", 0.6667, 0.6667, 0.3488], ["H", 0.8333, 0.0, 0.3488], ["H", 0.6667, 0.1667, 0.3488], ["H", 0.8333, 0.5, 0.3488], ["H", 0.0, 0.8333, 0.3488], ["H", 0.0, 0.3333, 0.3488], ["Si", 0.0013, 0.4996, 0.0021], ["Si", 0.169, 0.8312, 0.9995], ["Si", 0.0032, 0.0012, 0.0007], ["Si", 0.1678, 0.3315, 0.0002], ["Si", 0.3297, 0.6643, 0.9998], ["Si", 0.3338, 0.168, 0.9991], ["Si", 0.5006, 0.5077, 0.9976], ["Si", 0.6745, 0.8384, 0.0005], ["Si", 0.5026, 0.9985, 0.9976], ["Si", 0.6649, 0.3375, 0.9991], ["Si", 0.8394, 0.6709, 0.0014], ["Si", 0.8357, 0.169, 0.9986], ["C", 0.1679, 0.6679, 0.0153], ["C", 0.337, 0.0005, 0.012], ["C", 0.1685, 0.1664, 0.0142], ["C", 0.3329, 0.5004, 0.0136], ["C", 0.5024, 0.8329, 0.0125], ["C", 0.4982, 0.3372, 0.0128], ["C", 0.6707, 0.6698, 0.0133], ["C", 0.8377, 0.0041, 0.0142], ["C", 0.6668, 0.1676, 0.0121], ["C", 0.8335, 0.5012, 0.0142], ["C", 0.0055, 0.8364, 0.0145], ["C", 0.0013, 0.3322, 0.014], ["Si", 0.167, 0.6671, 0.0567], ["Si", 0.3344, 0.0001, 0.0555], ["Si", 0.1671, 0.1667, 0.0563], ["Si", 0.3332, 0.4999, 0.0559], ["Si", 0.5004, 0.8335, 0.0557], ["Si", 0.4993, 0.3343, 0.0555], ["Si", 0.667, 0.6668, 0.056], ["Si", 0.8342, 0.001, 0.0563], ["Si", 0.6663, 0.1665, 0.0553], ["Si", 0.8329, 0.5001, 0.0564], ["Si", 0.0013, 0.8339, 0.0565], ["Si", 0.0001, 0.3327, 0.0562], ["C", 0.1667, 0.5, 0.0701], ["C", 0.3333, 0.8333, 0.0701], ["C", 0.1667, 1.0, 0.0701], ["C", 0.3333, 0.3333, 0.0701], ["C", 0.5, 0.6667, 0.0701], ["C", 0.5, 0.1667, 0.0701], ["C", 0.6667, 0.5, 0.0701], ["C", 0.8333, 0.8333, 0.0701], ["C", 0.6667, 1.0, 0.0701], ["C", 0.8333, 0.3333, 0.0701], ["C", 0.0, 0.6667, 0.0701], ["C", 0.0, 0.1667, 0.0701], ["Si", 0.1667, 0.5, 0.1123], ["Si", 0.3333, 0.8333, 0.1123], ["Si", 0.1667, 1.0, 0.1123], ["Si", 0.3333, 0.3333, 0.1123], ["Si", 0.5, 0.6667, 0.1123], ["Si", 0.5, 0.1667, 0.1123], ["Si", 0.6667, 0.5, 0.1123], ["Si", 0.8333, 0.8333, 0.1123], ["Si", 0.6667, 1.0, 0.1123], ["Si", 0.8333, 0.3333, 0.1123], ["Si", 0.0, 0.6667, 0.1123], ["Si", 0.0, 0.1667, 0.1123], ["C", 0.1667, 0.6667, 0.1264], ["C", 0.3333, 0.0, 0.1264], ["C", 0.1667, 0.1667, 0.1264], ["C", 0.3333, 0.5, 0.1264], ["C", 0.5, 0.8333, 0.1264], ["C", 0.5, 0.3333, 0.1264], ["C", 0.6667, 0.6667, 0.1264], ["C", 0.8333, 0.0, 0.1264], ["C", 0.6667, 0.1667, 0.1264], ["C", 0.8333, 0.5, 0.1264], ["C", 0.0, 0.8333, 0.1264], ["C", 0.0, 0.3333, 0.1264], ["Si", 0.1667, 0.6667, 0.1685], ["Si", 0.3333, 0.0, 0.1685], ["Si", 0.1667, 0.1667, 0.1685], ["Si", 0.3333, 0.5, 0.1685], ["Si", 0.5, 0.8333, 0.1685], ["Si", 0.5, 0.3333, 0.1685], ["Si", 0.6667, 0.6667, 0.1685], ["Si", 0.8333, 0.0, 0.1685], ["Si", 0.6667, 0.1667, 0.1685], ["Si", 0.8333, 0.5, 0.1685], ["Si", 0.0, 0.8333, 0.1685], ["Si", 0.0, 0.3333, 0.1685], ["C", 1.0, 0.5, 0.1824], ["C", 0.1667, 0.8333, 0.1824], ["C", 0.0, 0.0, 0.1824], ["C", 0.1667, 0.3333, 0.1824], ["C", 0.3333, 0.6667, 0.1824], ["C", 0.3333, 0.1667, 0.1824], ["C", 0.5, 0.5, 0.1824], ["C", 0.6667, 0.8333, 0.1824], ["C", 0.5, 1.0, 0.1824], ["C", 0.6667, 0.3333, 0.1824], ["C", 0.8333, 0.6667, 0.1824], ["C", 0.8333, 0.1667, 0.1824], ["Si", 1.0, 0.5, 0.2247], ["Si", 0.1667, 0.8333, 0.2247], ["Si", 0.0, 0.0, 0.2247], ["Si", 0.1667, 0.3333, 0.2247], ["Si", 0.3333, 0.6667, 0.2247], ["Si", 0.3333, 0.1667, 0.2247], ["Si", 0.5, 0.5, 0.2247], ["Si", 0.6667, 0.8333, 0.2247], ["Si", 0.5, 1.0, 0.2247], ["Si", 0.6667, 0.3333, 0.2247], ["Si", 0.8333, 0.6667, 0.2247], ["Si", 0.8333, 0.1667, 0.2247], ["C", 0.1667, 0.6667, 0.2388], ["C", 0.3333, 0.0, 0.2388], ["C", 0.1667, 0.1667, 0.2388], ["C", 0.3333, 0.5, 0.2388], ["C", 0.5, 0.8333, 0.2388], ["C", 0.5, 0.3333, 0.2388], ["C", 0.6667, 0.6667, 0.2388], ["C", 0.8333, 0.0, 0.2388], ["C", 0.6667, 0.1667, 0.2388], ["C", 0.8333, 0.5, 0.2388], ["C", 0.0, 0.8333, 0.2388], ["C", 0.0, 0.3333, 0.2388], ["H", 0.1667, 0.6667, 0.2626], ["H", 0.3333, 0.0, 0.2626], ["H", 0.1667, 0.1667, 0.2626], ["H", 0.3333, 0.5, 0.2626], ["H", 0.5, 0.8333, 0.2626], ["H", 0.5, 0.3333, 0.2626], ["H", 0.6667, 0.6667, 0.2626], ["H", 0.8333, 0.0, 0.2626], ["H", 0.6667, 0.1667, 0.2626], ["H", 0.8333, 0.5, 0.2626], ["H", 0.0, 0.8333, 0.2626], ["H", 0.0, 0.3333, 0.2626], ["O", 0.0225, 0.6476, 0.8699], ["O", 0.0117, 0.6583, 0.6965], ["O", 0.954, 0.2617, 0.7416], ["O", 0.6858, 0.9731, 0.6949], ["Al", 0.5413, 0.3533, 0.8199], ["O", 0.1878, 0.3301, 0.6478], ["Al", 0.8778, 0.8417, 0.766], ["O", 0.7832, 0.7054, 0.8518], ["O", 0.6577, 0.8501, 0.8615], ["O", 0.7021, 0.8596, 0.9633], ["Al", 0.2344, 0.2501, 0.8195], ["Mg", 0.8746, 0.4883, 0.7918], ["Al", 0.3313, 0.383, 0.7326], ["O", 0.4977, 0.5097, 0.6458], ["Mg", 0.1617, 0.4805, 0.9389], ["O", 0.0042, 0.5031, 0.9661], ["O", 0.2863, 0.6213, 0.6494], ["O", 0.4705, 0.78, 0.919], ["Al", 0.0874, 0.8718, 0.818], ["Al", 0.1039, 0.294, 0.762], ["O", 0.535, 0.4387, 0.9098], ["O", 0.4941, 0.2964, 0.858], ["O", 0.0014, 0.0316, 0.6476], ["O", 0.3366, 0.8292, 0.6907], ["O", 0.1637, 0.8108, 0.9624], ["O", 0.689, 0.7269, 0.9166], ["Mg", 0.1117, 0.3229, 0.8828], ["O", 0.8479, 0.5321, 0.9215], ["Al", 0.8939, 0.1885, 0.9255], ["O", 0.0884, 0.2601, 0.801], ["Al", 0.4973, 0.8164, 0.7033], ["O", 0.2576, 0.1473, 0.907], ["Al", 0.8321, 0.0096, 0.668], ["O", 0.7847, 0.0293, 0.8198], ["O", 0.8108, 0.6697, 0.7483], ["Al", 0.7905, 0.8065, 0.8833], ["O", 0.9873, 0.6734, 0.8144], ["O", 0.4959, 0.6561, 0.6876], ["O", 0.9385, 0.2385, 0.857], ["O", 0.0375, 0.1575, 0.9146], ["O", 0.2137, 0.0476, 0.6961], ["Al", 0.1624, 0.1638, 0.9428], ["O", 0.926, 0.8799, 0.8038], ["O", 0.2173, 0.087, 0.8064], ["O", 0.6337, 0.1025, 0.8551], ["O", 0.4068, 0.3931, 0.8057], ["O", 0.7998, 0.9491, 0.7542], ["Al", 0.6682, 0.1914, 0.6709], ["O", 0.8312, 0.1619, 0.9621], ["Al", 0.6628, 0.4008, 0.9271], ["Al", 0.194, 0.808, 0.8748], ["Al", 0.4278, 0.555, 0.7832], ["O", 0.5064, 0.0395, 0.6475], ["O", 0.0043, 0.9988, 0.9632], ["Al", 0.3523, 0.0568, 0.791], ["O", 0.5112, 0.1393, 0.6953], ["O", 0.2326, 0.2743, 0.8581], ["Al", 0.9796, 0.684, 0.7346], ["O", 0.4978, 0.8009, 0.7414], ["Al", 0.6613, 0.513, 0.734], ["O", 0.1338, 0.6429, 0.9192], ["Al", 0.9254, 0.2149, 0.8187], ["Al", 0.8345, 0.3386, 0.7346], ["Al", 0.4973, 0.5785, 0.9239], ["Al", 0.9456, 0.4983, 0.8938], ["Al", 0.6297, 0.2555, 0.8716], ["O", 0.9574, 0.8631, 0.9101], ["O", 0.294, 0.3539, 0.6948], ["Al", 0.7872, 0.0525, 0.8639], ["O", 0.7181, 0.481, 0.8153], ["Al", 0.8246, 0.0795, 0.7258], ["O", 0.5021, 0.5364, 0.9623], ["Al", 0.8568, 0.5901, 0.8441], ["Al", 0.6179, 0.9285, 0.9379], ["Al", 0.3764, 0.3241, 0.8864], ["Al", 0.999, 0.6448, 0.9455], ["Al", 0.6116, 0.8688, 0.7712], ["O", 0.3282, 0.8012, 0.8521], ["O", 0.801, 0.1442, 0.6482], ["O", 0.1631, 0.3162, 0.9632], ["O", 0.694, 0.1368, 0.7399], ["Al", 0.1557, 0.1642, 0.6751], ["O", 0.3101, 0.6576, 0.9636], ["O", 0.694, 0.3444, 0.6473], ["O", 0.3119, 0.1483, 0.6481], ["O", 0.7091, 0.8291, 0.6486], ["Al", 0.079, 0.0184, 0.8862], ["O", 0.5224, 0.1847, 0.8055], ["Al", 0.7566, 0.8311, 0.8254], ["O", 0.1953, 0.8494, 0.6479], ["O", 0.7369, 0.0421, 0.9084], ["Mg", 0.4934, 0.8699, 0.8777], ["O", 0.6347, 0.7382, 0.7929], ["O", 0.0033, 0.5413, 0.6488], ["O", 0.817, 0.2758, 0.8021], ["O", 0.502, 0.4935, 0.7486], ["O", 0.6536, 0.3455, 0.9637], ["O", 0.2505, 0.8742, 0.8007], ["O", 0.3212, 0.9083, 0.9059], ["O", 0.6976, 0.5463, 0.6952], ["Al", 0.5467, 0.1652, 0.7337], ["Mg", 0.4002, 0.0953, 0.9275], ["Al", 0.1671, 0.6991, 0.6713], ["O", 0.9633, 0.0965, 0.697], ["Al", 0.347, 0.0156, 0.6734], ["O", 0.3135, 0.1579, 0.9623], ["O", 0.4982, 0.9783, 0.9595], ["O", 0.3518, 0.6389, 0.8031], ["O", 0.5938, 0.2271, 0.9097], ["O", 0.1944, 0.202, 0.746], ["Al", 0.3441, 0.4959, 0.6675], ["Al", 0.6469, 0.1141, 0.8136], ["Al", 0.1994, 0.0442, 0.7349], ["O", 0.9479, 0.5181, 0.7506], ["O", 0.054, 0.8753, 0.7473], ["O", 0.3128, 0.4575, 0.9065], ["O", 0.3714, 0.0816, 0.7512], ["O", 0.9172, 0.9872, 0.8673], ["O", 0.6616, 0.3524, 0.743], ["O", 0.9842, 0.366, 0.9101], ["Al", 0.8464, 0.8279, 0.9426], ["O", 0.1363, 0.9268, 0.8585], ["O", 0.2609, 0.4607, 0.7571], ["Al", 0.648, 0.6436, 0.6686], ["O", 0.8064, 0.6419, 0.6478], ["Al", 0.84, 0.5114, 0.674], ["O", 0.8107, 0.3434, 0.6944], ["Al", 0.3054, 0.7823, 0.9353], ["Al", 0.3521, 0.792, 0.8133], ["O", 0.5285, 0.9411, 0.7967], ["O", 0.8652, 0.694, 0.9643], ["O", 0.7959, 0.4179, 0.8672]]}, "structure_after_r2scan": {"lattice_angstrom": [[9.228, 5.328, 0.0], [-9.228, 5.328, 0.0], [0.0, 0.0, 44.822]], "sites_fractional": [["Si", 0.0, 0.5065, 0.6126], ["Si", 0.171, 0.8374, 0.6115], ["Si", 0.0012, 0.0047, 0.6114], ["Si", 0.1672, 0.3305, 0.6116], ["Si", 0.3251, 0.6592, 0.6129], ["Si", 0.3298, 0.1639, 0.612], ["Si", 0.4988, 0.4988, 0.6092], ["Si", 0.6718, 0.8311, 0.6121], ["Si", 0.5003, 0.0055, 0.6117], ["Si", 0.6701, 0.3359, 0.6109], ["Si", 0.8303, 0.6633, 0.6116], ["Si", 0.8276, 0.1645, 0.6117], ["C", 0.1668, 0.6685, 0.5975], ["C", 0.3339, 0.0012, 0.5967], ["C", 0.1666, 0.1666, 0.5967], ["C", 0.3313, 0.4988, 0.597], ["C", 0.4993, 0.8316, 0.6011], ["C", 0.4995, 0.3315, 0.5981], ["C", 0.6664, 0.6656, 0.5967], ["C", 0.8324, 0.0004, 0.5974], ["C", 0.6665, 0.1679, 0.5967], ["C", 0.8344, 0.5014, 0.5968], ["C", 0.9996, 0.8341, 0.5993], ["C", 0.9988, 0.3345, 0.6], ["Si", 0.1667, 0.6669, 0.5554], ["Si", 0.3334, 0.0003, 0.5551], ["Si", 0.1668, 0.1666, 0.5551], ["Si", 0.3326, 0.4998, 0.5551], ["Si", 0.4996, 0.8326, 0.5564], ["Si", 0.4997, 0.3323, 0.5555], ["Si", 0.6669, 0.6667, 0.5549], ["Si", 0.833, 0.0, 0.5553], ["Si", 0.6667, 0.1669, 0.5551], ["Si", 0.8337, 0.5003, 0.5551], ["Si", 1.0, 0.8334, 0.5559], ["Si", 0.9995, 0.3335, 0.5562], ["C", 0.1667, 0.5, 0.5413], ["C", 0.3333, 0.8333, 0.5413], ["C", 0.1667, 1.0, 0.5413], ["C", 0.3333, 0.3333, 0.5413], ["C", 0.5, 0.6667, 0.5413], ["C", 0.5, 0.1667, 0.5413], ["C", 0.6667, 0.5, 0.5413], ["C", 0.8333, 0.8333, 0.5413], ["C", 0.6667, 1.0, 0.5413], ["C", 0.8333, 0.3333, 0.5413], ["C", 0.0, 0.6667, 0.5413], ["C", 0.0, 0.1667, 0.5413], ["Si", 0.1667, 0.5, 0.4991], ["Si", 0.3333, 0.8333, 0.4991], ["Si", 0.1667, 1.0, 0.4991], ["Si", 0.3333, 0.3333, 0.4991], ["Si", 0.5, 0.6667, 0.4991], ["Si", 0.5, 0.1667, 0.4991], ["Si", 0.6667, 0.5, 0.4991], ["Si", 0.8333, 0.8333, 0.4991], ["Si", 0.6667, 1.0, 0.4991], ["Si", 0.8333, 0.3333, 0.4991], ["Si", 0.0, 0.6667, 0.4991], ["Si", 0.0, 0.1667, 0.4991], ["C", 0.1667, 0.6667, 0.485], ["C", 0.3333, 0.0, 0.485], ["C", 0.1667, 0.1667, 0.485], ["C", 0.3333, 0.5, 0.485], ["C", 0.5, 0.8333, 0.485], ["C", 0.5, 0.3333, 0.485], ["C", 0.6667, 0.6667, 0.485], ["C", 0.8333, 0.0, 0.485], ["C", 0.6667, 0.1667, 0.485], ["C", 0.8333, 0.5, 0.485], ["C", 0.0, 0.8333, 0.485], ["C", 0.0, 0.3333, 0.485], ["Si", 0.1667, 0.6667, 0.4429], ["Si", 0.3333, 0.0, 0.4429], ["Si", 0.1667, 0.1667, 0.4429], ["Si", 0.3333, 0.5, 0.4429], ["Si", 0.5, 0.8333, 0.4429], ["Si", 0.5, 0.3333, 0.4429], ["Si", 0.6667, 0.6667, 0.4429], ["Si", 0.8333, 0.0, 0.4429], ["Si", 0.6667, 0.1667, 0.4429], ["Si", 0.8333, 0.5, 0.4429], ["Si", 0.0, 0.8333, 0.4429], ["Si", 0.0, 0.3333, 0.4429], ["C", 1.0, 0.5, 0.429], ["C", 0.1667, 0.8333, 0.429], ["C", 0.0, 0.0, 0.429], ["C", 0.1667, 0.3333, 0.429], ["C", 0.3333, 0.6667, 0.429], ["C", 0.3333, 0.1667, 0.429], ["C", 0.5, 0.5, 0.429], ["C", 0.6667, 0.8333, 0.429], ["C", 0.5, 1.0, 0.429], ["C", 0.6667, 0.3333, 0.429], ["C", 0.8333, 0.6667, 0.429], ["C", 0.8333, 0.1667, 0.429], ["Si", 1.0, 0.5, 0.3867], ["Si", 0.1667, 0.8333, 0.3867], ["Si", 0.0, 0.0, 0.3867], ["Si", 0.1667, 0.3333, 0.3867], ["Si", 0.3333, 0.6667, 0.3867], ["Si", 0.3333, 0.1667, 0.3867], ["Si", 0.5, 0.5, 0.3867], ["Si", 0.6667, 0.8333, 0.3867], ["Si", 0.5, 1.0, 0.3867], ["Si", 0.6667, 0.3333, 0.3867], ["Si", 0.8333, 0.6667, 0.3867], ["Si", 0.8333, 0.1667, 0.3867], ["C", 0.1667, 0.6667, 0.3726], ["C", 0.3333, 0.0, 0.3726], ["C", 0.1667, 0.1667, 0.3726], ["C", 0.3333, 0.5, 0.3726], ["C", 0.5, 0.8333, 0.3726], ["C", 0.5, 0.3333, 0.3726], ["C", 0.6667, 0.6667, 0.3726], ["C", 0.8333, 0.0, 0.3726], ["C", 0.6667, 0.1667, 0.3726], ["C", 0.8333, 0.5, 0.3726], ["C", 0.0, 0.8333, 0.3726], ["C", 0.0, 0.3333, 0.3726], ["H", 0.1667, 0.6667, 0.3488], ["H", 0.3333, 0.0, 0.3488], ["H", 0.1667, 0.1667, 0.3488], ["H", 0.3333, 0.5, 0.3488], ["H", 0.5, 0.8333, 0.3488], ["H", 0.5, 0.3333, 0.3488], ["H", 0.6667, 0.6667, 0.3488], ["H", 0.8333, 0.0, 0.3488], ["H", 0.6667, 0.1667, 0.3488], ["H", 0.8333, 0.5, 0.3488], ["H", 0.0, 0.8333, 0.3488], ["H", 0.0, 0.3333, 0.3488], ["Si", 0.9993, 0.4974, 0.0024], ["Si", 0.1663, 0.8286, 0.9996], ["Si", 0.0006, 0.9985, 0.0005], ["Si", 0.1661, 0.329, 0.0001], ["Si", 0.3282, 0.6626, 0.9996], ["Si", 0.3313, 0.1651, 0.9993], ["Si", 0.4985, 0.5035, 0.998], ["Si", 0.6713, 0.8361, 0.0001], ["Si", 0.5009, 0.998, 0.9981], ["Si", 0.6632, 0.3341, 0.9995], ["Si", 0.8366, 0.6682, 0.0014], ["Si", 0.8339, 0.167, 0.9986], ["C", 0.1665, 0.6658, 0.0154], ["C", 0.3345, 0.9983, 0.0122], ["C", 0.1662, 0.1641, 0.0142], ["C", 0.3313, 0.4984, 0.0135], ["C", 0.5004, 0.8314, 0.0125], ["C", 0.4966, 0.3342, 0.0131], ["C", 0.6681, 0.6677, 0.0132], ["C", 0.8351, 0.0015, 0.014], ["C", 0.666, 0.166, 0.0125], ["C", 0.8316, 0.4992, 0.0144], ["C", 0.0029, 0.834, 0.0145], ["C", 0.9999, 0.3302, 0.014], ["Si", 0.1669, 0.6668, 0.0566], ["Si", 0.3338, 0.9996, 0.0554], ["Si", 0.1666, 0.1663, 0.0562], ["Si", 0.3328, 0.4995, 0.0557], ["Si", 0.5001, 0.833, 0.0555], ["Si", 0.4989, 0.3336, 0.0555], ["Si", 0.6667, 0.6666, 0.0558], ["Si", 0.8338, 0.0006, 0.0561], ["Si", 0.6663, 0.1662, 0.0554], ["Si", 0.8326, 0.4999, 0.0563], ["Si", 0.001, 0.8336, 0.0564], ["Si", 0.9999, 0.3322, 0.0561], ["C", 0.1667, 0.5, 0.0701], ["C", 0.3333, 0.8333, 0.0701], ["C", 0.1667, 1.0, 0.0701], ["C", 0.3333, 0.3333, 0.0701], ["C", 0.5, 0.6667, 0.0701], ["C", 0.5, 0.1667, 0.0701], ["C", 0.6667, 0.5, 0.0701], ["C", 0.8333, 0.8333, 0.0701], ["C", 0.6667, 1.0, 0.0701], ["C", 0.8333, 0.3333, 0.0701], ["C", 0.0, 0.6667, 0.0701], ["C", 0.0, 0.1667, 0.0701], ["Si", 0.1667, 0.5, 0.1123], ["Si", 0.3333, 0.8333, 0.1123], ["Si", 0.1667, 1.0, 0.1123], ["Si", 0.3333, 0.3333, 0.1123], ["Si", 0.5, 0.6667, 0.1123], ["Si", 0.5, 0.1667, 0.1123], ["Si", 0.6667, 0.5, 0.1123], ["Si", 0.8333, 0.8333, 0.1123], ["Si", 0.6667, 1.0, 0.1123], ["Si", 0.8333, 0.3333, 0.1123], ["Si", 0.0, 0.6667, 0.1123], ["Si", 0.0, 0.1667, 0.1123], ["C", 0.1667, 0.6667, 0.1264], ["C", 0.3333, 0.0, 0.1264], ["C", 0.1667, 0.1667, 0.1264], ["C", 0.3333, 0.5, 0.1264], ["C", 0.5, 0.8333, 0.1264], ["C", 0.5, 0.3333, 0.1264], ["C", 0.6667, 0.6667, 0.1264], ["C", 0.8333, 0.0, 0.1264], ["C", 0.6667, 0.1667, 0.1264], ["C", 0.8333, 0.5, 0.1264], ["C", 0.0, 0.8333, 0.1264], ["C", 0.0, 0.3333, 0.1264], ["Si", 0.1667, 0.6667, 0.1685], ["Si", 0.3333, 0.0, 0.1685], ["Si", 0.1667, 0.1667, 0.1685], ["Si", 0.3333, 0.5, 0.1685], ["Si", 0.5, 0.8333, 0.1685], ["Si", 0.5, 0.3333, 0.1685], ["Si", 0.6667, 0.6667, 0.1685], ["Si", 0.8333, 0.0, 0.1685], ["Si", 0.6667, 0.1667, 0.1685], ["Si", 0.8333, 0.5, 0.1685], ["Si", 0.0, 0.8333, 0.1685], ["Si", 0.0, 0.3333, 0.1685], ["C", 1.0, 0.5, 0.1824], ["C", 0.1667, 0.8333, 0.1824], ["C", 0.0, 0.0, 0.1824], ["C", 0.1667, 0.3333, 0.1824], ["C", 0.3333, 0.6667, 0.1824], ["C", 0.3333, 0.1667, 0.1824], ["C", 0.5, 0.5, 0.1824], ["C", 0.6667, 0.8333, 0.1824], ["C", 0.5, 1.0, 0.1824], ["C", 0.6667, 0.3333, 0.1824], ["C", 0.8333, 0.6667, 0.1824], ["C", 0.8333, 0.1667, 0.1824], ["Si", 1.0, 0.5, 0.2247], ["Si", 0.1667, 0.8333, 0.2247], ["Si", 0.0, 0.0, 0.2247], ["Si", 0.1667, 0.3333, 0.2247], ["Si", 0.3333, 0.6667, 0.2247], ["Si", 0.3333, 0.1667, 0.2247], ["Si", 0.5, 0.5, 0.2247], ["Si", 0.6667, 0.8333, 0.2247], ["Si", 0.5, 1.0, 0.2247], ["Si", 0.6667, 0.3333, 0.2247], ["Si", 0.8333, 0.6667, 0.2247], ["Si", 0.8333, 0.1667, 0.2247], ["C", 0.1667, 0.6667, 0.2388], ["C", 0.3333, 0.0, 0.2388], ["C", 0.1667, 0.1667, 0.2388], ["C", 0.3333, 0.5, 0.2388], ["C", 0.5, 0.8333, 0.2388], ["C", 0.5, 0.3333, 0.2388], ["C", 0.6667, 0.6667, 0.2388], ["C", 0.8333, 0.0, 0.2388], ["C", 0.6667, 0.1667, 0.2388], ["C", 0.8333, 0.5, 0.2388], ["C", 0.0, 0.8333, 0.2388], ["C", 0.0, 0.3333, 0.2388], ["H", 0.1667, 0.6667, 0.2626], ["H", 0.3333, 0.0, 0.2626], ["H", 0.1667, 0.1667, 0.2626], ["H", 0.3333, 0.5, 0.2626], ["H", 0.5, 0.8333, 0.2626], ["H", 0.5, 0.3333, 0.2626], ["H", 0.6667, 0.6667, 0.2626], ["H", 0.8333, 0.0, 0.2626], ["H", 0.6667, 0.1667, 0.2626], ["H", 0.8333, 0.5, 0.2626], ["H", 0.0, 0.8333, 0.2626], ["H", 0.0, 0.3333, 0.2626], ["O", 0.0209, 0.6426, 0.87], ["O", 0.0116, 0.6552, 0.6967], ["O", 0.9525, 0.2553, 0.7415], ["O", 0.6845, 0.9644, 0.6956], ["Al", 0.5378, 0.3432, 0.8203], ["O", 0.1887, 0.3287, 0.648], ["Al", 0.8775, 0.8363, 0.766], ["O", 0.781, 0.6976, 0.852], ["O", 0.6562, 0.8428, 0.8612], ["O", 0.696, 0.8556, 0.9627], ["Al", 0.2299, 0.2393, 0.8195], ["Mg", 0.8706, 0.4812, 0.7918], ["Al", 0.3305, 0.3789, 0.733], ["O", 0.4971, 0.509, 0.646], ["Mg", 0.1561, 0.4766, 0.94], ["O", 0.0007, 0.4991, 0.9665], ["O", 0.286, 0.6191, 0.6494], ["O", 0.4662, 0.7947, 0.9182], ["Al", 0.0836, 0.8641, 0.8177], ["Al", 0.102, 0.2875, 0.7621], ["O", 0.533, 0.4164, 0.9107], ["O", 0.4913, 0.2848, 0.8584], ["O", 0.0001, 0.0305, 0.6477], ["O", 0.3366, 0.8261, 0.691], ["O", 0.1586, 0.8052, 0.9627], ["O", 0.6797, 0.7126, 0.9161], ["Mg", 0.1125, 0.3191, 0.8823], ["O", 0.8457, 0.5231, 0.922], ["Al", 0.8951, 0.1836, 0.9255], ["O", 0.0866, 0.253, 0.801], ["Al", 0.4964, 0.8116, 0.7039], ["O", 0.2548, 0.1394, 0.9074], ["Al", 0.8303, 0.0057, 0.6684], ["O", 0.7825, 0.0236, 0.8195], ["O", 0.8106, 0.6635, 0.7488], ["Al", 0.7865, 0.7994, 0.8833], ["O", 0.9836, 0.6656, 0.8145], ["O", 0.4943, 0.6518, 0.688], ["O", 0.9376, 0.2325, 0.8569], ["O", 0.0381, 0.1531, 0.9141], ["O", 0.2131, 0.043, 0.6962], ["Al", 0.1595, 0.1572, 0.9428], ["O", 0.9231, 0.8728, 0.8038], ["O", 0.2141, 0.0782, 0.8057], ["O", 0.632, 0.0941, 0.8549], ["O", 0.4034, 0.3848, 0.8066], ["O", 0.7964, 0.9406, 0.7544], ["Al", 0.6671, 0.1915, 0.6708], ["O", 0.8297, 0.1593, 0.9621], ["Al", 0.6648, 0.3843, 0.9273], ["Al", 0.1902, 0.8061, 0.8744], ["Al", 0.4255, 0.5474, 0.7843], ["O", 0.505, 0.0387, 0.6476], ["O", 0.0006, 0.9949, 0.9631], ["Al", 0.3496, 0.0477, 0.7909], ["O", 0.5107, 0.1375, 0.6954], ["O", 0.2249, 0.2553, 0.8584], ["Al", 0.9796, 0.6789, 0.7349], ["O", 0.4955, 0.7925, 0.7419], ["Al", 0.66, 0.508, 0.7344], ["O", 0.1285, 0.6338, 0.9196], ["Al", 0.9234, 0.2095, 0.8185], ["Al", 0.8337, 0.3333, 0.7346], ["Al", 0.4997, 0.5551, 0.9239], ["Al", 0.9473, 0.4948, 0.8943], ["Al", 0.6291, 0.2458, 0.8719], ["O", 0.9493, 0.8589, 0.91], ["O", 0.2934, 0.3504, 0.6951], ["Al", 0.7868, 0.0465, 0.8637], ["O", 0.7148, 0.4706, 0.8162], ["Al", 0.8219, 0.0722, 0.7262], ["O", 0.4985, 0.5261, 0.9625], ["Al", 0.8543, 0.5818, 0.8445], ["Al", 0.6139, 0.9322, 0.9378], ["Al", 0.3729, 0.3111, 0.8863], ["Al", 0.9952, 0.6401, 0.9458], ["Al", 0.6088, 0.8592, 0.7718], ["O", 0.3247, 0.797, 0.8522], ["O", 0.7978, 0.1399, 0.6486], ["O", 0.1609, 0.3122, 0.9631], ["O", 0.6925, 0.1319, 0.7395], ["Al", 0.1562, 0.1604, 0.675], ["O", 0.3087, 0.6557, 0.9633], ["O", 0.6936, 0.3432, 0.6473], ["O", 0.3095, 0.1452, 0.6482], ["O", 0.7079, 0.8263, 0.6487], ["Al", 0.0763, 0.0154, 0.8857], ["O", 0.5191, 0.1754, 0.8056], ["Al", 0.7551, 0.8235, 0.8257], ["O", 0.1962, 0.8468, 0.6481], ["O", 0.7409, 0.0372, 0.9082], ["Mg", 0.4929, 0.8608, 0.8765], ["O", 0.6295, 0.7283, 0.7936], ["O", 0.0024, 0.5404, 0.6489], ["O", 0.8141, 0.2689, 0.8018], ["O", 0.5007, 0.4875, 0.7492], ["O", 0.6515, 0.3377, 0.9642], ["O", 0.2463, 0.8651, 0.8004], ["O", 0.3006, 0.9021, 0.9066], ["O", 0.6973, 0.5438, 0.6956], ["Al", 0.5453, 0.1605, 0.7339], ["Mg", 0.3965, 0.0882, 0.9282], ["Al", 0.1667, 0.6969, 0.6717], ["O", 0.9613, 0.0903, 0.6975], ["Al", 0.3465, 0.0126, 0.6734], ["O", 0.3093, 0.153, 0.9627], ["O", 0.4978, 0.982, 0.9603], ["O", 0.3469, 0.6296, 0.8041], ["O", 0.5949, 0.2109, 0.9101], ["O", 0.1936, 0.1971, 0.7459], ["Al", 0.3433, 0.4929, 0.6679], ["Al", 0.6452, 0.1058, 0.8134], ["Al", 0.1984, 0.0392, 0.735], ["O", 0.9466, 0.5121, 0.7505], ["O", 0.0534, 0.8701, 0.7474], ["O", 0.3209, 0.4502, 0.9049], ["O", 0.3697, 0.0745, 0.7512], ["O", 0.9141, 0.9796, 0.8665], ["O", 0.6603, 0.3472, 0.7431], ["O", 0.9856, 0.3612, 0.9102], ["Al", 0.8381, 0.8207, 0.9423], ["O", 0.1313, 0.9215, 0.8578], ["O", 0.259, 0.4547, 0.7576], ["Al", 0.6468, 0.6406, 0.6692], ["O", 0.8046, 0.6392, 0.648], ["Al", 0.8401, 0.5098, 0.674], ["O", 0.8103, 0.3415, 0.6943], ["Al", 0.2987, 0.778, 0.9346], ["Al", 0.3478, 0.7843, 0.8133], ["O", 0.5252, 0.9321, 0.7968], ["O", 0.8604, 0.6892, 0.9643], ["O", 0.7943, 0.4103, 0.8682]]}, "definitions": "The barrier for holes is the channel's valence edge less the insulator's, and that for electrons is the insulator's conduction edge less the channel's. By our own rule, the glass's valence edge passes over one filled level for every 20 anions, which in oxides usually puts it 0.2 to 0.7 eV under the highest, and with nitrogen can put it further. Its conduction edge passes over up to as many empty levels that are spread over fewer than ten atoms.", "run_times": ["r²SCAN and HSE06 on the channel's crystal (8 atoms): 8 s on 16 vCPUs (Intel Xeon).", "melt, quench and vibrations of the glass with PET-MAD, 6 runs (125 atoms): 3,907 to 4,171 s each on 4 vCPUs (AMD EPYC).", "r²SCAN relaxation of the glass in the DFT code, 6 runs (125 atoms): 93 to 195 s each on 16 vCPUs (AMD EPYC).", "levels of the glass in the DFT code, once with HSE06 and twice with dielectric-dependent PBE0, 6 runs (125 atoms): 194 to 330 s each on 16 vCPUs (AMD EPYC).", "melt and quench of the insulator on the channel with PET-MAD, 10 runs (300 atoms): 1,338 to 4,413 s each on 16 vCPUs (AMD EPYC).", "r²SCAN relaxation of the stack in the DFT code, 10 runs (396 atoms): 213 to 450 s each on 16 vCPUs (Intel Xeon)."]}